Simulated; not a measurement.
{"formula": "ZnRhF6", "space_group": "R-3", "property": "Bader charges", "method": {"name": "r²SCAN, with Bader's analysis of the density", "program": "our DFT code", "known_error": "In our tests on over 100 crystals, our DFT code's and VASP's mean charges of an element differed by 0.01 e in the median, and by about 0.3 e at most, in perchlorates, where our DFT code's match a calculation with all the electrons."}, "notes": ["A Bader charge is not an oxidation state: in a salt it's usually smaller, and in an alloy it also counts how the atoms share the space.", "Our own script averages the atoms' charges, and gives any maximum of the density on a bond between two like atoms of a non-metal or metalloid to those atoms.", "The remaining notes are on the crystal's structure and ground state.", "r²SCAN can choose the wrong magnetic order, or give one to a crystal that really has none."], "caution": "The crystal's structure or ground state is in some doubt; see the notes after the results.", "structure": {"cell": {"a": 4.979, "c": 13.661}, "sites": [["Zn", "3a", 0, 0, 0], ["Rh", "3b", 0, 0, 0.5], ["F", "18f", 0.0118, 0.3629, 0.2486]], "relaxed_in": "r²SCAN", "starting_structure": "a calculated one from the Materials Project"}, "values": {"mean_charges_e": {"Zn": 1.58, "Rh": 2.05, "F": -0.61}, "mean_basin_volumes_Å3": {"Zn": 8.4, "Rh": 10.4, "F": 13.2}}, "ground_state": {"method": "r²SCAN", "program": "our DFT code", "energy_above_hull_meV_per_atom": 0, "magnetic_order": "ferromagnetic", "kind_of_order_is_decided_in_this_method": false}, "notes_on_the_results": {"notes": ["The remaining notes are on the crystal's structure and ground state.", "The magnetic order is undecided, since the lowest states are too close to rank with confidence.", "The gap depends on the order: in r²SCAN and on the same k-points, another state, with opposed spins and no net moment, has a gap that is 0.06 eV wider.", "Without a U, the gap in r²SCAN of a compound with moments on an open d shell can be several times too narrow.", "The ground state leaves out spin–orbit coupling, which is strong on Rh, and can change or remove the moments, and with them the order and any gap."]}, "run_times": {"this_property": ["Our DFT code, r²SCAN single point with Bader charges (8 atoms, 8×8×8 k-mesh, spin-polarised): 28 s on 4 vCPUs (AMD EPYC)."]}}